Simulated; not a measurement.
{"step": "MoO(OH)* → MoO2* + H*", "face": "β-Mo₂N(001)", "about": "Part of a network of reactions for the thermal atomic layer deposition of Mo2N on itself. The slab was cut from the crystal at rev-vdW-DF2's lattice (a = 4.244, c = 7.987 Å), and is 10.3 Å thick, with its lowest 67% of atoms held and Mo and N outermost. In rev-vdW-DF2 it had the lowest surface energy of 12 endings with the film's own formula, of 8 low-index faces that aren't polar, each in its smallest cell. In rev-vdW-DF2's tests of this slab with Cl, CO and an adatom, a finer k-mesh than the energies' moved an energy of adsorption by up to 0.03 eV (1.3%), a wider cell (where the site was the same) by 0.01 eV (0.4%), and more held layers by 0.01 eV (0.6%), where the percentages are of those energies' mean size. In rev-vdW-DF2 3.5% of the bulk crystal's phonon modes are imaginary, down to 125i cm⁻¹, so it may distort, though this slab didn't. By that functional's static energies this ending would take up more N wherever the film is stable, so a lone fragment here binds to a face that would probably be partly covered. Vibrations are taken on a rigid slab, so by the reduced mass the stretch of a bond to one of its N, other than H's, can be a quarter or more too low. The film is taken to be this form of the crystal, though it may grow in another, or be amorphous.", "method": "Plane-wave PAW DFT in our DFT code. rev-vdW-DF2 made the structures and vibrations, from starts that learned potentials proposed, and r²SCAN+rVV10, optB88-vdW and RPBE are single points on those structures. optB88-vdW is close kin to rev-vdW-DF2, so their agreement shows little, and RPBE has no dispersion, so it binds large fragments too weakly. A star marks what is adsorbed. Each fragment is alone in its cell on a clean face, where a film that grows is crowded and rough. Energies are electronic, with no zero-point energy unless they say so. The slab is Mo72N36, with its lowest 72 atoms held, in a cell of 1.08 nm² by 27.5 Å, with a dipole correction. Its k-mesh is 2×2 shifted for structures and 3×3 shifted for energies, which are extrapolated from a Gaussian smearing of 0.2 eV. Each energy had a search for lower electronic states. rev-vdW-DF2's also tested for a magnet, and the other methods have spin only where it found one. Wavenumbers are with the slab held still, so by the reduced mass the stretch of a bond to one of its atoms is too low, by up to about half where that atom is much the lighter. Reactants and products are each at their lowest found, and apart, from runs that aren't among those timed here. Atoms count as bonded within 1.22 times the sum of their covalent radii plus 0.1 Å, and hollows of different stacking aren't told apart.", "search": "The learned potential PET-MAD began 18 scans and 40 guesses with the bonds half made, and refined the lowest, which it also tried at 24 other places. Another learned potential climbed from 32 copies of the lowest tops. DFT tried 3 of the lowest paths, and a lower one may exist. Moves between sites and conformers are taken to be faster than the step. One calculator jumped between all these structures, which is the likely cause of any warning on its trajectory's energy.", "known_errors": ["Against 15 barriers of small molecules on Ru, Rh, Ir and NiAl, derived from measurements (three are those of functionals that match molecular beams, one of them RPBE), the mean absolute error was 0.41 eV (46% of the mean size) in rev-vdW-DF2, 0.50 (55%) in r²SCAN+rVV10, 0.35 (39%) in optB88-vdW and 0.16 (18%) in RPBE. On average rev-vdW-DF2 put the 7 from the gas 0.56 eV (77%) too low, the 5 splittings on the surface 0.29 eV (31%) too low and the 3 recombinations 0.28 eV (22%) too high. In rev-vdW-DF2, 29 differences between them of over 0.2 eV (0.87 on average) were 58% off, and 86% had the right sign. So rev-vdW-DF2 missed our pass mark (0.2 eV and 25%, with differences under 50% off and 85% right in sign). RPBE met it. Trends between faces are barely tested. No measured case had a halogen, a precursor or a large ligand, or was on Mo or a silicide.", "In all 26 whole reactions that were checked against tabulated enthalpies (of metal halides, carbonyls and RuO₄), all four methods put the way from the gaseous precursor to the film too far uphill, by a mean 1.6 to 1.9 eV a molecule (47% to 57% of the mean size). Their spread doesn't show this error, and how it's shared among the steps is unknown.", "A random 162 steps were searched again on PET-MAD alone, about three times as hard and from another seed. In rev-vdW-DF2 its top was over 0.1 eV lower (about 14% of a typical barrier) in 24, and that much higher in 11. Only 10 of the lower ones were converged saddles that lead to the products, and those were at most 0.5 eV lower.", "As a test of the program alone, VASP made r²SCAN+rVV10 single points on the same structures for 1099 steps of smaller fragments without spin. Its barriers differed from our DFT code's by a mean 0.004 eV (0.6% of their mean size), and by at most 0.03."], "outcome": "The top is a saddle that was converged on DFT's forces, with a negative curvature along its mode. DFT relaxations from its two sides gave the structures before and after it. Those could stop at 0.05 eV/Å, so either may be a shelf and no true minimum.", "top_above_the_reactants_eV": {"rev-vdW-DF2": 0.97, "r²SCAN+rVV10": 1.01, "optB88-vdW": 1.01, "RPBE": 0.97, "range": "0.04 eV, 4% of their mean size (0.04 eV without RPBE)"}, "reaction_energy_eV": {"rev-vdW-DF2": -0.51, "r²SCAN+rVV10": -0.49, "optB88-vdW": -0.47, "RPBE": -0.49, "range": "0.04 eV, 8% of their mean size (0.04 eV without RPBE)", "signs": "agree"}, "rates": {"about": "By transition-state theory, at kT/h over the highest in free energy of the top and the two sides, with no tunnelling, diffusion or count of equivalent paths. Where two fragments meet, a constant is per site, and is to be multiplied by both coverages. The adsorbate's atoms vibrate harmonically on a rigid slab, with imaginary modes and those under 50 cm⁻¹ raised to that, which understates the entropy of what is loosely bound.", "°C": [200, 300, 400], "forward": {"rev-vdW-DF2_zero_point_change_to_the_top_eV": -0.13, "rev-vdW-DF2_prefactor_over_the_top_at_300_°C_per_s": "3.2e+12", "log10_rate_constant_per_s": {"rev-vdW-DF2": [3.6, 5.1, 6.2], "r²SCAN+rVV10": [3.2, 4.8, 5.9], "optB88-vdW": [3.1, 4.8, 5.9], "RPBE": [3.6, 5.1, 6.2], "range": [0.5, 0.3, 0.3], "range_without_RPBE": [0.5, 0.3, 0.3]}}, "backward": {"rev-vdW-DF2_zero_point_change_to_the_top_eV": 0.03, "rev-vdW-DF2_prefactor_over_the_top_at_300_°C_per_s": "5.6e+12", "log10_rate_constant_per_s": {"rev-vdW-DF2": [-3.3, -0.5, 1.5], "r²SCAN+rVV10": [-3.4, -0.6, 1.4], "optB88-vdW": [-3.3, -0.5, 1.5], "RPBE": [-3.0, -0.3, 1.7], "range": [0.4, 0.3, 0.3], "range_without_RPBE": [0.1, 0.1, 0.1]}}}, "in_rev-vdW-DF2": {"apart": {"MoO(OH)*": "Mo to 4 Mo; O to 1 Mo (×2)", "MoO2*": "Mo to 4 Mo; O to 1 Mo (×2)", "H*": "H to 4 Mo"}, "along_the_path": {"before": {"eV_against_the_top_on_the_structures_mesh": -0.97, "parting_O2–H3_Å": 0.97, "bonded": "Mo to 4 Mo; O to 1 Mo (×2)"}, "top": {"eV_against_the_top_on_the_structures_mesh": 0.0, "parting_O2–H3_Å": 1.34, "bonded": "Mo to 4 Mo; O to 1 Mo (×2); H to 1 Mo and 1 N"}, "after": {"eV_against_the_top_on_the_structures_mesh": -0.5, "parting_O2–H3_Å": 2.26, "bonded": "Mo to 4 Mo; O to 1 Mo (×2); H to 1 N"}}, "at_the_top": {"bonds_to_the_slab_Å": {"Mo1–Mo(s)": [2.62, 2.63, 2.72, 2.77], "O2–Mo(s)": [2.13], "H3–N(s)": [1.24], "H3–Mo(s)": [2.15], "O4–Mo(s)": [2.04]}, "own_bonds_Å": {"Mo1–O2": 1.94, "Mo1–O4": 1.85}, "bader_charge_e": -0.62, "bader_charges_e": {"Mo1": 0.95, "O2": -1.09, "H3": 0.5, "O4": -0.99}, "work_function_eV": {"clean": 4.15, "with_it": 4.41}, "d_band_centre_of_the_bonded_atoms_when_clean_eV": -0.3, "largest_move_of_a_slab_atom_Å": 0.17, "wavenumbers_cm-1": "1313i 123 153 196 244 274 376 433 651 703 927 1364", "structure_Å": "Mo1 0.00 0.00 1.46; O2 -1.57 -1.09 1.77; H3 -2.57 -0.41 1.18; O4 1.27 1.30 1.78; Mo(s) -1.49 -1.51 -0.32; Mo(s) 1.51 1.50 -0.24; Mo(s) -1.38 1.47 -0.23; Mo(s) 1.40 -1.43 -0.22; N(s) -3.09 0.03 0.14"}}, "run_times": ["a search for a fragment's poses with the learned potential PET-MAD (112 atoms): 1,250 s on 16 vCPUs (AMD EPYC).", "a search for a step's saddles with the learned potential PET-MAD (112 atoms): 785 s on 16 vCPUs (AMD EPYC).", "rev-vdW-DF2 search for a saddle and its ends in our DFT code, with the learned potential PET-MAD choosing the steps (112 atoms): 936 s on 16 vCPUs (AMD EPYC).", "rev-vdW-DF2 relaxation of a slab in our DFT code (108 atoms): 56 s on 16 vCPUs (AMD EPYC).", "rev-vdW-DF2 single point on a slab in our DFT code, with a search for lower electronic states, 3 runs (108 to 112 atoms): 31 to 1,487 s each on 16 vCPUs (AMD EPYC, Intel Xeon).", "r²SCAN+rVV10 single point on a slab in our DFT code, with a search for lower electronic states, 2 runs (108 to 112 atoms): 227 to 273 s each on 16 vCPUs (AMD EPYC).", "optB88-vdW single point on a slab in our DFT code, with a search for lower electronic states, 2 runs (108 to 112 atoms): 95 to 138 s each on 16 vCPUs (Intel Xeon).", "RPBE single point on a slab in our DFT code, with a search for lower electronic states, 2 runs (108 to 112 atoms): 122 to 151 s each on 16 vCPUs (Intel Xeon).", "searches for saddles and their ends with a learned potential, and not DFT (112 atoms): 16 s on one shared H100.", "rev-vdW-DF2 force constants of an adsorbate by finite differences in our DFT code (112 atoms): 1,367 s on 16 vCPUs (Intel Xeon)."]}